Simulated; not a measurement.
{"formula": "YRhInAl4", "space_group": "P4/mmm", "property": "optical response and colour of a metal", "method": {"name": "r²SCAN", "program": "dft", "known_error": "In our tests on 21 metals, its reflectance near 633 nm missed the measured one by 4 percentage points in the median, but by 19 to 28 in copper, TiN and AuAl₂, and in an earlier test by 38 in VN."}, "notes": ["The spectrum is that of independent particles, without local fields or spin–orbit coupling. The free electrons' damping isn't calculated, but taken as 0.1 eV. The transitions between bands are smeared by 0.1 eV, and their lifetimes, which would smooth peaks and dips, are left out.", "A reflectance is a flat surface's at normal incidence, and the colour is that of its mirror reflection in daylight. They and ε are means over polarisations. The film is free-standing and has that mean ε, and the sunlight is AM1.5G. The sphere is far smaller than the wavelength, and a value for a range is a mean over photon energy. The dip is the lowest clear local minimum from 390 to 750 nm, and its place is only rough.", "The lowest plasmon is taken as the first energy at which ε₁ rises through zero with an ε₂ under 2, or under 5 if that zero is sharp. The strongest peak of energy loss can lie far higher. Over 8 eV ε₁ often grazes zero, so the plasmon can be many eV wide, and another zero could have counted. Its energy hasn't been tested against measurement."], "values": {"unscreened_plasma_energy_of_free_electrons_eV": 4.73, "least_unscreened_plasma_energy_over_polarisations_eV": 3.42, "polarisation_of_plasmon_and_onset": "across c", "lowest_plasmon_eV": 14.95, "interband_onset_eV": null, "reflectance_percent": {"450 nm": 48, "550 nm": 51, "633 nm": 48, "650 nm": 49}, "permittivity_at_633_nm": {"ε1": 5.0, "ε2": 18}, "dip_in_reflectance": {"wavelength_nm": 430, "reflectance_percent": 45}, "interband_ε2": {"0.5 eV": 25, "0.75 eV": 23, "1 eV": 18, "1.25 eV": 18, "1.5 eV": 19, "2 eV": 18, "3 eV": 18, "5 eV": 11}, "colour_CIELAB": {"L*": 76, "a*": -3, "b*": 2, "C*": 3}, "sunlight_absorbed_by_an_opaque_piece_percent": 46, "daylight_through_a_10_nm_film_percent": 23, "width_of_hyperbolic_range_eV": 0.0, "absorption_of_a_small_sphere_in_water_um2_per_um3": {"400 to 700 nm": 14, "700 to 1350 nm": 6.5}, "mean_interband_ε2_from_800_to_2500_nm": 20}, "structure": {"cell": {"a": 4.346, "c": 6.979}, "sites": [["Y", "1a", 0, 0, 0], ["Rh", "1b", 0, 0, 0.5], ["In", "1c", 0.5, 0.5, 0], ["Al", "4i", 0, 0.5, 0.3109]], "relaxed_in": "r²SCAN", "starting_structure": "a calculated one from the Open Quantum Materials Database"}, "ground_state": {"method": "r²SCAN", "program": "dft", "energy_above_hull_meV_per_atom": 51, "magnetic_order": "none"}, "notes_on_the_results": {"notes": ["The free electrons' plasma energy is 4.73 eV (5.3 across c and 3.4 along c). The plasmon is given for light polarised across c, where the crystal conducts best. That polarisation's ε₁ first rises through zero at 1.36 eV, but with an ε₂ of 16 that is too damped to count as a plasmon. The lowest zero that is sharp, or has little loss, is the plasmon at 14.95 eV.", "Up to 8 eV, the mean ε₂ of the transitions between bands has a local peak of 19 at 3.1 eV. For light polarised across c, the ε₂ of the transitions between bands is already over 1 at 0.3 eV, the lowest energy that is looked at, so no onset is given. A clear window, in which it stays under 1 just above the plasmon, is looked for only where the plasmon lies under 5 eV.", "At 633 nm, depending on the polarisation, it reflects 48% across c and 50% along c, a contrast of 2 points.", "Between 0.5 and 5 eV, a small sphere of it in water absorbs with its most prominent peak at 2.80 eV, where its cross-section for each volume is 20 μm² per μm³ and ε is 0.29 + 12i for the polarisation that absorbs most. By 5 eV that cross-section has risen further, to 49. The sphere's plasmon needs ε₁ near −3.5 and a small ε₂.", "From 3.62 eV to 4.59 eV, ε₁ is negative for one polarisation and positive for another, and that is the widest of several such stretches. But to count as hyperbolic it has to be larger in size than ε₂ in both, and no such range is 0.05 eV wide. Within that stretch it comes nearest at 4.24 eV, where ε is 1.5 + 11i across c and −4.6 + 8.9i along c."]}, "run_times": {"this_property": ["r²SCAN single point with independent-particle optics (7 atoms, 490 k-points, 245-point k-mesh for the optics, 77 bands, k·p interpolation between the k-points): 51 s on 4 vCPUs (Intel Xeon)."]}}